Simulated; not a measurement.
{"formula": "Cr2ReO6", "space_group": "P4_2/mnm", "property": "effective masses", "method": {"name": "r²SCAN+U without spin–orbit coupling or phonons, as the bare bands' conductivity masses, averaged over each edge's carriers at 300 K", "program": "The DFT code and BoltzTraP2 26.3.1", "known_error": "We have no test on magnets, whose masses depend strongly on the functional and the U."}, "notes": ["A carrier's mass is the harmonic mean over directions.", "The distance to the next band is the least at one k-point, among the states within 0.1 eV of the edge.", "A density-of-states mass is that of one band with both spins which would hold as many carriers.", "Spin–orbit coupling on its heavy atoms can change the masses markedly.", "The moments are held in their order, which a real crystal may have lost at 300 K. Another order, even of nearly the same energy, can halve or double a heavy mass.", "Values are capped at 50 mₑ. A heavier mass is only rough, and the interpolation's noise can make it far too light.", "These masses can depend strongly on the U, and with the same U two codes differed by a quarter in one of our tests. Real carriers in such a crystal may hop as small polarons, which are left out.", "The remaining notes are on the crystal's structure and ground state.", "The magnetic orders were compared without spin–orbit coupling, which is strong on Re, and can change which is lowest.", "r²SCAN+U can choose the wrong magnetic order, or give one to a crystal that really has none."], "caution": "Some of these results are doubtful; see the notes after them.", "structure": {"cell": {"a": 4.526, "c": 9.027}, "sites": [["Cr", "4e", 0, 0, 0.3339], ["Re", "2a", 0, 0, 0], ["O", "4f", 0.2964, 0.2964, 0], ["O", "8j", 0.3071, 0.3071, 0.3365]], "relaxed_in": "r²SCAN+U (U = 1 eV on Cr)", "starting_structure": "a measured one from the Crystallography Open Database"}, "values": {"electron_mass_mₑ": 1.2, "electron_masses_by_direction_mₑ": {"in the ab plane": 0.82, "along c": "over 50"}, "electron_density_of_states_mass_mₑ": 2.6, "effective_density_of_conduction_states_at_300_K_per_cm3": 1e+20, "conduction_bottom_at": "M", "distance_to_the_next_conduction_band_of_its_spin_eV": 0.0, "distance_to_the_conduction_bottom_of_the_other_spin_eV": 0.61, "hole_mass_mₑ": 1.8, "hole_masses_by_direction_mₑ": {"in the ab plane": 1.7, "along c": 2.3}, "hole_density_of_states_mass_mₑ": 4.4, "effective_density_of_valence_states_at_300_K_per_cm3": 2.3e+20, "valence_top_at": "R", "distance_to_the_next_valence_band_of_its_spin_eV": 0.0, "distance_to_the_valence_top_of_the_other_spin_eV": 1.49}, "ground_state": {"method": "r²SCAN+U", "program": "dft", "energy_above_hull_meV_per_atom": 11, "magnetic_order": "ferromagnetic"}, "notes_on_the_results": {"notes": ["Electrons, whose edge lies at M: 0.82 mₑ in the ab plane and over 110 along c, with a harmonic mean of 1.23. Their density-of-states mass, that of one band with both spins which would hold as many carriers as all their valleys do, is 2.56 mₑ. Two bands of one spin meet at the edge. The other spin's edge lies about 0.61 eV higher.", "Two bands of one spin meet at the valence top.", "The gap of these bands, 0.34 eV, is well under HSE06's, 1.37, but HSE06 can overstate the gaps of such compounds, so either may be the nearer.", "The real crystal may be a metal, without these band edges.", "The remaining notes are on the crystal's structure and ground state.", "The gap depends on the magnetic order: on the k-points of the final runs in r²SCAN+U, an order with opposed spins at +6.5 meV per Cr or Re atom has a gap about 0.4 eV wider than the given order's.", "The crystal has moments on Re, which has no U, and in our tests on such compounds the gap in r²SCAN+U was typically a third of HSE06's."]}, "run_times": {"this_property": ["r²SCAN+U single point with band energies, 7 runs (18 atoms, 256 k-points, spin-polarised): from 9 s (bands at 2 k-points) to 48 s (bands at 249 k-points) on 16 vCPUs, summing to 3.0 min.", "BoltzTraP2, band interpolation and Boltzmann transport (18 atoms, 5 bands, 711 irreducible k-points): 24 s on 4 vCPUs (AMD EPYC).", "Together these used 50 vCPU-minutes."]}}